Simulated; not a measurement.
{"formula": "Sr2ZnSbO6", "space_group": "P2_1/c", "property": "band gap", "method": {"name": "HSE06, without phonons or spin–orbit coupling", "program": "dft", "known_error": "In our tests HSE06 and r²SCAN disagreed on which magnets are half-metals, as on Co₂MnSi and Co₂FeSi, and we have no test of one spin's gap against measurement."}, "notes": ["HSE06 exaggerates a metal's splitting of the spins, and can make a half-metal of one that really has no such gap, or no moments.", "The calculation keeps the crystal's symmetry, so it could miss a gap that needs orbitals or charges to order, or atoms to pair.", "The remaining notes are on the crystal's structure and ground state.", "r²SCAN can give a metal moments that are too large, or that the real one lacks, and can choose the wrong order."], "caution": "The crystal's structure or ground state is in some doubt; see the notes after the results.", "values": {"band_gap_eV": 0.0, "gap_of_one_spin_eV": 4.39, "sizes_of_the_largest_moments_within_atomic_spheres_μB": {"O": 0.2}}, "structure": {"cell": {"a": 5.688, "b": 5.605, "c": 9.777, "beta": 125.4}, "sites": [["Sr", "4e", 0.246, 0.0098, 0.7485], ["Zn", "2a", 0, 0, 0], ["Sb", "2d", 0.5, 0, 0.5], ["O", "4e", 0.2129, 0.232, 0.4714], ["O", "4e", 0.2393, 0.741, 0.471], ["O", "4e", 0.3099, 0.0033, 0.2554]], "relaxed_in": "r²SCAN", "starting_structure": "a calculated one from the Alexandria database"}, "ground_state": {"method": "r²SCAN", "program": "dft", "energy_above_hull_meV_per_atom": 66, "band_gap_eV": 0.0, "band_gap_with_spin_orbit_eV": 0.0, "magnetic_order": "ferromagnetic"}, "notes_on_the_results": {"notes": ["It is a half-metal in HSE06: the majority spin has a gap of 4.39 eV, with the Fermi level about 0.3 eV above the gap's lower edge.", "In r²SCAN it isn't a half-metal.", "The remaining notes are on the crystal's structure and ground state.", "The crystal's carriers and moments are those of holes in its anions' p bands. A functional without exact exchange spreads such holes too far, and so can a hybrid on the same symmetric structure. A real crystal would probably trap them, on single anions or in bonds between two, and not be a magnetic metal."]}, "run_times": {"this_property": ["HSE06 single point with band energies (20 atoms, 75 k-points, bands at 14 k-points, spin-polarised): 1.7 min on 16 vCPUs (AMD EPYC)."]}}